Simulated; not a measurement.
{"formula": "HfVB4", "space_group": "Immm", "property": "plasma frequency and Fermi velocity", "method": {"name": "r²SCAN", "program": "The DFT code and BoltzTraP2 26.3.1", "known_error": "In our tests on 28 metals, its plasma frequencies missed the measured ones by 13% in the median and were mostly too high, most of all in the magnets Fe and FeSn, at 1.7 and 2.6 times the measured."}, "notes": ["BoltzTraP2 interpolated the bands from 645 irreducible k-points. The sums over the Fermi surface are at 300 K, without spin–orbit coupling. The plasma frequency is Drude's, unscreened. All electrons are taken to have one mean free path λ, which isn't calculated. Correlations that make electrons heavier are left out.", "These are the figures of the magnetic order that is given, and can change much with that order.", "The remaining notes are on the crystal's structure and ground state.", "r²SCAN can give a metal moments that are too large, or that the real one lacks, and can choose the wrong order."], "structure": {"cell": {"a": 3.069, "b": 5.288, "c": 6.627}, "sites": [["Hf", "2a", 0, 0, 0], ["V", "2c", 0.5, 0.5, 0], ["B", "8l", 0, 0.334, 0.2478]], "relaxed_in": "r²SCAN", "starting_structure": "a calculated one from the Open Quantum Materials Database"}, "values": {"plasma_frequency_eV": 5.11, "rms_fermi_velocity_1e5_m_per_s": 5.88, "resistivity_times_mean_free_path_1e-16_ohm_m2": 11.7, "lowest_plasma_frequency_eV": 4.69, "highest_plasma_frequency_eV": 5.34, "resistivity_times_mean_free_path_along_best_axis_1e-16_ohm_m2": 10.5, "resistivity_times_mean_free_path_along_worst_axis_1e-16_ohm_m2": 13.8, "spin_polarisation_of_current_percent": 0}, "ground_state": {"method": "r²SCAN", "program": "dft", "energy_above_hull_meV_per_atom": 77, "magnetic_order": "ferromagnetic"}, "notes_on_the_results": {"notes": ["The plasma frequency is 5.34 eV along c, 5.28 along b and 4.69 along a, with a root mean square of 5.11.", "The resistivity times λ is 10.5 × 10⁻¹⁶ Ω m² along c, 11.2 along b and 13.8 along a, with a harmonic mean of 11.7.", "The mean plasma frequency is 3.62 eV for the majority spin and 3.61 eV for the minority spin, which add in squares. In these sums the two spins have 0.16 and 0.10 states per eV and atom, with root-mean-square velocities of 5.30 and 6.70 × 10⁵ m/s. With one relaxation time, the current's spin polarisation is 0%.", "The remaining notes are on the crystal's structure and ground state.", "Another structure of this formula, one built by analogy with a form of HfTaB₄, in space group P6/mmm, lies 36 meV per atom below the crystal."]}, "run_times": {"this_property": ["r²SCAN single point with band energies, 3 runs (6 atoms, 2,048 k-points, spin-polarised): from 9 s (bands at 320 k-points) to 13 s (bands at 645 k-points) on 16 vCPUs (Intel Xeon), summing to 35 s.", "BoltzTraP2, band interpolation and Boltzmann transport, 2 runs (6 atoms, 7 bands): 12 s (244 irreducible k-points) and 16 s (645 irreducible k-points) on 4 vCPUs (AMD EPYC).", "Together these used 11 vCPU-minutes."]}}